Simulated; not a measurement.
{"formula": "C4H10Cl4O2W", "space_group": "Cc", "property": "relaxed structure and formation energy", "method": {"name": "r²SCAN+rVV10", "program": "dft", "known_error": "On molecular and organic crystals with hydrogen in our tests, none with a Hubbard U, it put 14 formation energies 0.1 eV per atom below their measured enthalpies, and made volumes 5% too small, on average. Its competing phases and elements may have used any of our builds. Put on one zero, their energies agreed within 0.13 meV per atom in nine of ten, but about one magnetic run in fifty ended in another state."}, "notes": ["The values with spin–orbit coupling rest on a further run, with no atom moved and the spins started along c. All the others leave it out.", "The hull is built from a list of measured and predicted phases of these elements, in the same method. Most of those were relaxed by a learned potential and then loosely by DFT, which in a few left the potential's cell as it was.", "Without a U, a chloride of W may be bound much too strongly: in our one test, r²SCAN+rVV10 made the formation energy of WCl₅ 25% more negative than its measured enthalpy (NIST-JANAF tables).", "In our tests the cohesive energies of 22 transition metals missed by 0.4 eV per atom on average, and a compound carries its elements' errors in proportion.", "The formation energy leaves out zero-point energy, which matters with so much hydrogen.", "The cohesive energy is relative to free atoms, and not to free molecules.", "An organic compound can lie far above the hull and still keep, since its bonds change only over high barriers.", "The groups are judged by their atoms' distances, and leave out bonds to metals.", "A label such as H1 counts that element's sites, in the structure's order.", "The formation energy is relative to bcc W, H₂ molecules, graphite, O₂ molecules and Cl₂ molecules.", "Our list of phases has no other structure of this formula, so none was compared.", "Without a U, the gap in r²SCAN+rVV10 of a compound with moments on an open d shell can be several times too narrow.", "The magnetic orders were compared without spin–orbit coupling, which is strong on W, and can change which is lowest.", "r²SCAN+rVV10 can choose the wrong magnetic order, or give one to a crystal that really has none."], "caution": "Some of these results are doubtful; see the notes after them.", "structure": {"cell": {"a": 8.067, "b": 11.187, "c": 11.489, "beta": 89.55}, "sites": [["W", "4a", -0.0001, 0.23, 0.0021], ["H", "4a", 0.0095, 0.3128, 0.4986], ["H", "4a", 0.082, 0.1132, 0.4011], ["H", "4a", 0.1065, 0.2068, 0.5925], ["H", "4a", 0.1088, 0.4664, 0.623], ["H", "4a", 0.1733, 0.2397, 0.33], ["H", "4a", 0.2133, 0.3588, 0.7135], ["H", "4a", 0.2841, 0.0184, 0.8463], ["H", "4a", 0.3262, 0.4791, 0.6472], ["H", "4a", 0.3888, 0.0932, 0.2615], ["H", "4a", 0.4983, 0.015, 0.3732], ["C", "4a", 0.1224, 0.2619, 0.5145], ["C", "4a", 0.1682, 0.1878, 0.4104], ["C", "4a", 0.2234, 0.4174, 0.6378], ["C", "4a", 0.3792, 0.9493, 0.8467], ["O", "4a", 0.2571, 0.3455, 0.5353], ["O", "4a", 0.332, 0.1395, 0.4322], ["Cl", "4a", 0.1513, 0.0743, 0.0816], ["Cl", "4a", 0.2378, 0.3386, 0.9584], ["Cl", "4a", 0.4497, 0.1731, 0.6797], ["Cl", "4a", 0.478, 0.3588, 0.3179]], "relaxed_in": "r²SCAN+rVV10", "before_relaxation": {"source": "a measured one from the Crystallography Open Database", "space_group": "Cc", "cell": {"a": 8.077, "b": 11.309, "c": 11.741, "beta": 90.69}, "sites": [["W", "4a", 0, 0.2364, 0], ["H", "4a", 0.0188, 0.2942, 0.509], ["H", "4a", 0.0839, 0.1147, 0.408], ["H", "4a", 0.1156, 0.1997, 0.5873], ["H", "4a", 0.1211, 0.4437, 0.6337], ["H", "4a", 0.1575, 0.2305, 0.3476], ["H", "4a", 0.2459, 0.3625, 0.7062], ["H", "4a", 0.2849, 0.0124, 0.8429], ["H", "4a", 0.3143, 0.4751, 0.6388], ["H", "4a", 0.3744, 0.0889, 0.2711], ["H", "4a", 0.4781, 0.013, 0.3622], ["C", "4a", 0.125, 0.2519, 0.5199], ["C", "4a", 0.1637, 0.1805, 0.4167], ["C", "4a", 0.2333, 0.4106, 0.6372], ["C", "4a", 0.3702, 0.9509, 0.8451], ["O", "4a", 0.2606, 0.3369, 0.5371], ["O", "4a", 0.3312, 0.1347, 0.4328], ["Cl", "4a", 0.1505, 0.0811, 0.0782], ["Cl", "4a", 0.2331, 0.3444, 0.952], ["Cl", "4a", 0.4712, 0.1673, 0.6749], ["Cl", "4a", 0.4763, 0.3545, 0.3217]]}}, "values": {"formation_energy_eV_per_atom": -0.531, "energy_above_hull_meV_per_atom": 163, "cohesive_energy_eV_per_atom": 4.03, "band_gap_eV": 0.54, "gap_is_direct": false, "least_direct_gap_eV": 0.55, "density_g_per_cm3": 2.66, "volume_Å3_per_atom": 12.34, "magnetic_order": "ferromagnetic", "kind_of_order_is_decided_in_this_method": false, "net_moment_μB_per_formula_unit": 2.0, "formation_energy_with_spin_orbit_eV_per_atom": -0.53, "band_gap_with_spin_orbit_eV": 0.54, "covalent_groups_of_non_metals_per_formula_unit": {"C4H10O2": 1}, "dimensions_of_bonding": 0, "is_polar": true, "nearest_neighbours_Å": {"H–C": 1.09, "C–O": 1.45, "W–O": 2.15, "W–Cl": 2.32}, "neighbours": {"W": "2 O at 2.15 and 2.16 Å and 4 Cl (2 at 2.32 and 2 at 2.34 Å) [WO₂Cl₄ octahedron, angles 76 to 97°]", "H1, H2, H3, H4, H5, H6, H7, H8, H9 and H10": "1 C at 1.09 Å", "C1 and C2": "2 H at 1.09 Å (110° apart), 1 O at 1.45 Å and 1 C at 1.50 Å (O–C–C 107 to 108°)", "C3 and C4": "3 H at 1.09 Å and 1 O at 1.45 Å", "O1 and O2": "2 C at 1.45 Å (111 to 112° apart) and 1 W at 2.15 to 2.16 Å", "Cl1, Cl2, Cl3 and Cl4": "1 W at 2.32 to 2.34 Å"}, "lowest_mixture_of_other_formulas": [{"formula": "CH4", "space_group": "I-43m", "share_of_atoms": 0.476, "formation_energy_eV_per_atom": -0.258, "structure_is_from": "the Materials Project"}, {"formula": "WOCl4", "space_group": "I4", "share_of_atoms": 0.191, "formation_energy_eV_per_atom": -1.439, "structure_is_from": "the Materials Project"}, {"formula": "(H3O)Cl", "space_group": "R3m", "share_of_atoms": 0.159, "formation_energy_eV_per_atom": -0.969, "structure_is_from": "the Materials Project"}, {"formula": "C", "share_of_atoms": 0.095}, {"formula": "WO2Cl2", "space_group": "Cc", "share_of_atoms": 0.079, "formation_energy_eV_per_atom": -1.815, "structure_is_from": "our own calculations"}], "energy_above_that_mixture_meV_per_atom": 163}, "measured": ["Measured at 100 K: a = 8.077 Å, b = 11.309 Å, c = 11.741 Å and β = 90.69° (Shaw et al., Dalton Transactions, 2022; COD 7710167). The relaxed volume is 3.3% smaller. In the measured cell, the relaxed fractional coordinates put every atom but H within 0.19 Å of its measured place, and every H within 0.30 Å. A measured place of H is often rough, above all where it was found with X-rays, which hardly see H and put it too near the atom that it is bonded to.", "Measured: volume 12.77 Å³/atom (100 K, diffraction)."], "notes_on_the_results": {"notes": ["DFT reaches this structure both by itself and after a learned potential has taken the relaxation's first steps. No distortion of lower symmetry was looked for, except any that an order of spins or orbitals brings, so the crystal may be unstable against one.", "The lowest orders that were compared lie within 1 meV per magnetic atom of each other, so in this method the crystal would order only below about 10 K, if at all, unless other pairs of spins couple more strongly.", "The strongest bonds, judged by their lengths, form separate WH₁₀C₄O₂Cl₄ groups, and the shortest contact between those is H–H at 2.47 Å. Between atoms other than H it is C–Cl at 3.20 Å.", "The relaxed crystal is itself among the listed phases, and the Materials Project or the COD lists a sample in its space group.", "The magnetic order is undecided, since the lowest states are too close to rank with confidence.", "The band gap is indirect, from the zone-boundary point k = (0.5, 0.5, 0.5) to Γ. Both edges of the gap belong to the majority spin. The least direct gap within one spin lies at the zone-boundary point k = (0.5, 0.5, 0). Here k is in the reciprocal axes of the conventional cell."]}, "run_times": {"relaxation_and_ground_state": ["The learned potential PET-MAD, first guess at the structure, which DFT may not use (42 atoms): 26 s on 4 vCPUs (AMD EPYC).", "r²SCAN+rVV10 single point, 16 runs: from 5 s (42 atoms, 24 k-points, light settings) to 41 s (84 atoms, 16 k-points, spin-polarised, light settings) on 16 vCPUs, summing to 6.0 min.", "r²SCAN+rVV10 relaxation, 5 runs (spin-polarised): from 24 s (42 atoms, 18 k-points, 8 steps) to 3.5 min (84 atoms, 54 k-points, 2 steps) on 16 vCPUs, summing to 6.5 min.", "r²SCAN+rVV10 single point with band energies, 3 runs (42 atoms, spin-polarised): from 20 s (24 k-points, bands at 14 k-points) to 1.7 min (108 k-points, bands at 50 k-points) on 16 vCPUs, summing to 3.1 min.", "r²SCAN+rVV10+SOC single point with band energies (42 atoms, 24 k-points, bands at 14 k-points): 39 s on 16 vCPUs (AMD EPYC).", "Together these used 4.4 vCPU-hours."]}}